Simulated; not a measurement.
{"formula": "Mn2CrS6", "space_group": "C2/m", "property": "magnetic moments under pressure", "method": {"name": "r²SCAN+rVV10, from cells of slightly less and more volume with the shape and atoms relaxed, at 0 K", "program": "dft", "known_error": "In our tests of r²SCAN on three strongly magnetic metals, the net moment's fall with pressure was within 12% of the measured one in two of them, but three times too small in YFe₂, and in 29 crystals whose d ln m/d ln V was 1 or more, another meta-GGA found no magnetic order in half, and typically differed by a factor of two in the rest."}, "notes": ["Its molecules, chains or layers are only weakly bound to one another, so the modulus, and any slope per GPa, is rough.", "The remaining notes are on the crystal's structure and ground state.", "Without a U, r²SCAN+rVV10 can turn an insulating sulfide or selenide with moments into a metal, as r²SCAN did GaV₄S₈ in our tests, though most such metals had no gap in HSE06 either.", "r²SCAN+rVV10 can give a metal moments that are too large, or that the real one lacks, and can choose the wrong order."], "values": {"log_moment_slope_with_log_volume": 0.37, "hydrostatic_bulk_modulus_GPa": 35.8}, "structure": {"cell": {"a": 14.836, "b": 3.344, "c": 6.859, "beta": 104.89}, "sites": [["Mn", "4i", 0.3339, 0, 0.6666], ["Cr", "2a", 0, 0, 0], ["S", "4i", 0.1653, 0, 0.096], ["S", "4i", 0.1698, 0, 0.5728], ["S", "4i", 0.4956, 0, 0.7538]], "relaxed_in": "r²SCAN+rVV10", "starting_structure": "a calculated one from the Alexandria database"}, "ground_state": {"method": "r²SCAN+rVV10", "program": "dft", "energy_above_hull_meV_per_atom": 48, "magnetic_order": "ferromagnetic"}, "notes_on_the_results": {"notes": ["With 2% less and more volume (steps of 0.02 in ln V), and the shape and atoms relaxed, in the same magnetic order, the pressure changes by +0.81 and −0.63 GPa, which is a bulk modulus of 35.8 GPa. Each 1% of volume changes a by 0.47%, b by 0.10% and c by 0.59%, and the angles too.", "The integral of the spin density's size, which is 1.19 μB per atom, changes by −0.75% when squeezed and by +0.75% when stretched, so d ln m/d ln V is 0.37. The net moment changes by +0.020 and −0.024 μB per formula unit."]}, "run_times": {"this_property": ["r²SCAN+rVV10 relaxation in a fixed cell, 9 runs (9 atoms, 525 k-points, spin-polarised): from 18 s (1 step) to 33 s (3 steps) on 16 vCPUs (AMD EPYC), summing to 3.7 min."]}}